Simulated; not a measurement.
{"conductor": "WSi2 (C11b)", "boundary": "(338)[1-10] symmetric tilt boundary", "disorientation_deg": 75, "series": ["The resistance of grain boundaries in WSi2 (C11b): symmetric tilt about [1-10]", "The resistance of the (338)[1-10] symmetric tilt boundary in C11b conductors"], "method": "Landauer transmission at zero bias between two semi-infinite perfect crystals, from plane-wave PAW DFT in our DFT code, in r²SCAN, PBEsol and LAK (the meta-GGA of Lebeda, Aschebrock and Kümmel), all on one structure. The junction's potential comes from a slab of 688 atoms, with about 25 Å or more of each crystal, k-points that span 57 Å or more, Fermi–Dirac occupations at 300 K and no search for lower electronic states. Each crystal's potential comes from a bulk run of its own. The plane waves fade out smoothly around 330 eV in r²SCAN, 330 eV in PBEsol and 570 eV in LAK. The conductance per area, G, is averaged over the electrons' energies at 300 K, with the atoms at rest, and is summed over 431 inequivalent k-points in r²SCAN, which the program refined. With G₁ and G₂ the perfect crystals' ballistic conductances, the specific resistance is 1/G − (1/G₁ + 1/G₂)/2, a formula that takes the arriving electrons' directions to be randomised. 1 fΩ m² is 10⁻¹⁵ Ω m². In r²SCAN, PBEsol and LAK we left out the program's second self-consistent run, at 300 K and on refined k-points.", "structure_found_by": "The clean boundary is flat, ordered and at 0 K. 2,251 trials on interatomic potentials, ranked by the learned potential PET-MAD, proposed its forms, at the crystal's own composition. r²SCAN relaxed the best in a periodic bicrystal, whose boundaries are about 13 Å apart, and this is the lowest that ended soundly, or the simplest that ties with it. It was then set between two perfect crystals at r²SCAN's lattice, which were held at the offset of that bicrystal's grains, and r²SCAN relaxed the 19 Å between them again, in a slab with about 7 Å or more of each.", "tests": "On 15 ordered grain boundaries in 11 conductors, 25 Å of each crystal in the slab changed the resistance by at most 0.5%. Relaxing a region about 10 Å thicker around each of those boundaries changed its resistance by at most 2%. As a second code, SIESTA with TBtrans repeated 200 of our smaller ordered boundaries in PBEsol, on the same structures and by the same formula. Of those, 95 had a guest, and 183 were drawn at random. It gave no result on 2 more. Our DFT code's whole resistance differed from SIESTA's by a median 1.3%, and by at most 20%.", "lab_check": "We found no usable measurement of the resistance of a boundary or fault in such a compound. On elemental metals' clean boundaries this method missed its lab check, as in earlier studies, since real polycrystals resisted up to several times as much.", "doubts": ["Some of these results are doubtful; see the notes after them."], "results": {"r²SCAN": {"specific_resistance_fOhm_m2": 20.2, "conductance_per_fOhm_m2": 0.03724, "perfect_crystal's_ballistic_conductance_per_fOhm_m2": 0.151, "percent_of_channels_reflected": 75.4, "program's_estimate_of_the_k_sum's_error_in_the_conductance_percent": 0.8}, "PBEsol": {"specific_resistance_fOhm_m2": 18.6, "conductance_per_fOhm_m2": 0.04049, "perfect_crystal's_ballistic_conductance_per_fOhm_m2": 0.163, "percent_of_channels_reflected": 75.2, "program's_estimate_of_the_k_sum's_error_in_the_conductance_percent": 0.8}, "LAK": {"specific_resistance_fOhm_m2": 20.6, "conductance_per_fOhm_m2": 0.03633, "perfect_crystal's_ballistic_conductance_per_fOhm_m2": 0.145, "percent_of_channels_reflected": 74.9, "program's_estimate_of_the_k_sum's_error_in_the_conductance_percent": 0.8}, "PBEsol+SOC": {"no_result": "It ran out of memory."}}, "range_across_methods_as_percent_of_their_mean": 10.3, "resistivity_that_one_such_boundary_across_a_line_every_10_nm_would_add_uOhm_cm": {"r²SCAN": 202, "PBEsol": 186, "LAK": 206}, "copper_calculated_likewise": {"boundary": "Σ5 (210)[001] symmetric tilt boundary", "specific_resistance_fOhm_m2": {"r²SCAN": 0.142, "PBEsol": 0.14, "LAK": 0.146}, "this_boundary's_over_that": {"r²SCAN": 140, "PBEsol": 130, "LAK": 140}}, "the_boundary": {"about": "In r²SCAN, for the clean boundary in the periodic bicrystal. A bond joins unlike atoms within 3.27 Å. An atom is disturbed if its neighbours lie, as a root mean square, over a tenth of the shortest bond from their places in either grain.", "lattice_constants_A": [3.212, 3.212, 7.804], "energy_J_m2": 2.342, "excess_volume_A3_per_A2": 0.4, "repeat's_area_A2": 134.6, "the_boundary's_plane_is": "no mirror or glide plane", "disturbed_atoms_per_nm2": 39.4, "net_bonds_missing_per_nm2": 15.6, "shortest_distances_A": {"bicrystal": {"Si–Si": 2.25, "Si–W": 2.4, "W–W": 2.67}, "bulk": {"Si–Si": 2.58, "Si–W": 2.61, "W–W": 3.21}}}, "its_electrons": {"method": "r²SCAN", "percent_reflected_at_0.15_eV_below_the_Fermi_level_at_it_and_0.15_eV_above": [75, 76, 75]}, "structure": {"repeat_in_the_plane_A": [[9.0838, 0.0, 0.0], [2.2709, 14.8167, 0.0]], "lower_crystal": {"fills_the_heights_below_A": 3.396, "vectors_A": [[-4.5419, 0.0, 0.0], [-2.2709, -14.8167, 0.0], [0.0, -4.4748, 0.598]], "atoms_A": [["W", 7.159, 1.268, 6.482], ["Si", 7.159, -0.796, 8.084], ["Si", 7.159, -2.833, 9.665]]}, "atoms_between_A": [["W", 4.885, 8.82, 3.491], ["W", 9.429, 8.819, 3.491], ["Si", 2.616, 12.277, 3.681], ["Si", 7.158, 12.278, 3.677], ["Si", 2.62, 0.894, 3.91], ["Si", 7.163, 0.894, 3.908], ["W", 4.891, 4.339, 4.094], ["W", 9.432, 4.339, 4.094], ["Si", 2.615, 7.791, 4.271], ["Si", 7.157, 7.79, 4.268], ["Si", 4.881, 11.239, 4.492], ["Si", 9.427, 11.238, 4.492], ["W", 7.163, 14.69, 4.694], ["W", 2.62, 14.69, 4.697], ["Si", 2.622, 3.319, 4.889], ["Si", 7.164, 3.316, 4.886], ["Si", 4.885, 6.745, 5.091], ["Si", 9.43, 6.746, 5.089], ["W", 7.152, 10.21, 5.257], ["W", 2.61, 10.213, 5.279], ["Si", 4.889, 13.675, 5.492], ["Si", 9.434, 13.674, 5.492], ["Si", 4.9, 2.281, 5.721], ["Si", 0.36, 2.282, 5.724], ["W", 7.16, 5.721, 5.876], ["W", 2.619, 5.722, 5.882], ["Si", 4.874, 9.182, 6.051], ["Si", 9.424, 9.183, 6.053], ["Si", 7.154, 12.632, 6.278], ["Si", 2.612, 12.626, 6.288], ["W", 7.173, 1.257, 6.506], ["W", 2.63, 1.259, 6.506], ["Si", 9.44, 4.702, 6.689], ["Si", 4.892, 4.701, 6.689], ["Si", 7.143, 8.132, 6.861], ["Si", 2.604, 8.134, 6.861], ["W", 4.875, 11.611, 7.07], ["W", 9.425, 11.611, 7.074], ["Si", 4.902, 0.248, 7.303], ["Si", 0.362, 0.245, 7.308], ["Si", 7.176, 3.643, 7.505], ["Si", 2.633, 3.654, 7.517], ["W", 9.425, 7.104, 7.652], ["W", 4.862, 7.103, 7.655], ["Si", 7.144, 10.56, 7.769], ["Si", 2.597, 10.589, 7.872], ["Si", 9.448, 14.033, 8.138], ["Si", 4.903, 14.038, 8.138], ["W", 9.456, 2.649, 8.306], ["W", 4.915, 2.647, 8.306], ["Si", 7.16, 6.061, 8.425], ["Si", 2.604, 6.085, 8.467], ["Si", 4.846, 9.525, 8.606], ["Si", 9.391, 9.523, 8.616], ["W", 7.158, 12.982, 8.869], ["W", 2.613, 12.985, 8.89], ["Si", 7.213, 1.628, 9.159], ["Si", 2.666, 1.644, 9.168], ["Si", 9.434, 5.044, 9.325], ["Si", 4.885, 5.038, 9.325], ["W", 7.121, 8.48, 9.341], ["W", 2.577, 8.494, 9.426], ["Si", 4.859, 12.0, 9.709], ["Si", 9.398, 11.988, 9.713], ["Si", 4.979, 0.651, 9.942], ["Si", 0.442, 0.656, 9.951], ["W", 7.172, 4.036, 10.108], ["W", 2.639, 4.055, 10.127], ["Si", 7.046, 10.816, 10.171], ["Si", 4.831, 7.484, 10.241], ["Si", 9.406, 7.483, 10.245], ["Si", 2.488, 10.887, 10.456], ["W", 4.994, 14.389, 10.706], ["W", 9.537, 14.382, 10.713], ["Si", 7.057, 6.418, 10.911], ["Si", 2.614, 6.487, 11.042], ["Si", 4.94, 3.025, 11.089], ["Si", 9.483, 3.046, 11.111], ["W", 4.734, 9.881, 11.142], ["W", 9.209, 9.888, 11.18], ["Si", 7.317, 13.456, 11.333], ["Si", 2.776, 13.441, 11.349], ["W", 9.45, 5.48, 11.917], ["Si", 2.723, 1.943, 11.939], ["Si", 7.269, 1.914, 11.942], ["W", 4.906, 5.473, 11.955], ["Si", 2.329, 8.959, 11.982], ["Si", 8.146, 7.878, 12.396], ["Si", 6.839, 10.496, 12.447], ["Si", 4.454, 12.061, 12.503], ["Si", 9.105, 12.092, 12.519], ["Si", 5.541, 7.973, 12.544], ["W", 0.513, 0.906, 12.546], ["W", 5.048, 0.901, 12.553], ["Si", 7.258, 4.379, 12.597], ["Si", 2.656, 4.456, 12.634], ["Si", 2.023, 6.959, 13.428], ["W", 6.469, 13.095, 13.545], ["W", 11.017, 13.174, 13.586], ["Si", 4.046, 9.681, 13.646], ["Si", 9.121, 9.688, 13.732], ["Si", 6.53, 6.304, 14.012], ["W", 4.069, 2.921, 14.024], ["W", 8.623, 2.898, 14.043], ["Si", 4.263, 14.278, 14.102], ["Si", 8.782, 14.268, 14.127], ["Si", 1.989, 10.84, 14.492], ["Si", 6.519, 10.806, 14.645], ["W", 4.276, 7.358, 14.724], ["W", 8.796, 7.336, 14.73], ["Si", 6.327, 3.806, 14.831], ["Si", 1.79, 3.826, 14.849], ["Si", 4.116, 0.475, 14.954], ["Si", 8.654, 0.486, 14.964], ["W", 4.223, 11.802, 15.228], ["W", 8.752, 11.821, 15.278], ["Si", 6.528, 8.368, 15.48], ["Si", 1.974, 8.34, 15.507], ["Si", 4.127, 4.963, 15.6], ["Si", 8.771, 4.946, 15.62], ["W", 1.915, 1.494, 15.809], ["W", 6.449, 1.497, 15.818], ["Si", 6.486, 12.877, 16.07], ["Si", 11.013, 12.861, 16.072], ["Si", 4.241, 9.404, 16.277], ["Si", 8.767, 9.406, 16.29], ["W", 6.461, 5.946, 16.461], ["W", 1.911, 5.955, 16.503], ["Si", 4.16, 2.536, 16.583], ["Si", 8.7, 2.529, 16.595], ["Si", 4.185, 13.916, 16.793], ["Si", 8.727, 13.922, 16.799], ["W", 1.949, 10.447, 17.066], ["W", 6.489, 10.434, 17.099], ["Si", 4.193, 6.978, 17.251], ["Si", 8.737, 6.973, 17.274], ["Si", 6.457, 3.551, 17.428], ["Si", 1.918, 3.548, 17.437], ["W", 4.18, 0.106, 17.631], ["W", 8.728, 0.104, 17.634], ["Si", 4.209, 11.475, 17.839], ["Si", 8.754, 11.479, 17.85], ["Si", 6.47, 8.025, 18.061], ["Si", 1.932, 8.027, 18.063], ["W", 4.198, 4.572, 18.25], ["W", 8.722, 4.57, 18.255], ["Si", 1.909, 1.135, 18.381], ["Si", 6.448, 1.136, 18.383], ["Si", 1.93, 12.523, 18.65], ["Si", 6.47, 12.525, 18.654], ["W", 4.206, 9.064, 18.865], ["W", 8.744, 9.064, 18.868], ["Si", 1.922, 5.603, 19.015], ["Si", 6.46, 5.586, 19.049], ["Si", 4.187, 2.173, 19.225], ["Si", 8.73, 2.171, 19.229], ["W", 4.195, 13.54, 19.431], ["W", 8.739, 13.542, 19.436], ["Si", 6.473, 10.077, 19.662], ["Si", 1.933, 10.077, 19.646], ["Si", 4.193, 6.64, 19.848], ["Si", 8.738, 6.638, 19.854], ["W", 1.918, 3.191, 20.036], ["W", 6.46, 3.189, 20.039], ["Si", 6.465, 14.568, 20.215], ["Si", 11.006, 14.567, 20.216], ["Si", 4.199, 11.131, 20.445], ["Si", 8.741, 11.131, 20.448], ["W", 1.925, 7.668, 20.647], ["W", 6.468, 7.669, 20.645], ["Si", 4.19, 4.215, 20.819], ["Si", 8.735, 4.214, 20.823], ["Si", 1.922, 0.79, 21.028], ["Si", 6.464, 0.789, 21.031], ["W", 1.927, 12.153, 21.237], ["W", 6.468, 12.153, 21.239], ["Si", 4.196, 8.692, 21.434], ["Si", 8.739, 8.691, 21.436], ["Si", 1.923, 5.254, 21.642], ["Si", 6.464, 5.253, 21.648], ["W", 8.736, 1.807, 21.83], ["W", 4.193, 1.807, 21.829], ["Si", 4.196, 13.177, 22.02], ["Si", 8.738, 13.177, 22.021], ["Si", 1.926, 9.734, 22.244], ["Si", 6.467, 9.734, 22.247], ["W", 8.737, 6.282, 22.431], ["W", 4.195, 6.283, 22.43]], "upper_crystal": {"fills_the_heights_above_A": 22.527, "vectors_A": [[4.5419, 0.0, 0.0], [2.2709, 14.8167, 0.0], [0.0, 4.4748, 0.598]], "atoms_A": [["W", 4.195, 13.549, 19.44], ["Si", 4.195, 15.613, 21.042], ["Si", 4.195, 17.65, 22.623]]}}, "notes_on_the_results": {"doubts": ["Few or none of the search's random starts led straight to this form, so a lower one may well exist.", "In r²SCAN, PBEsol and LAK: a crystal has few channels. ", "In the transmission's longer slab r²SCAN leaves a force of 0.21 eV/Å on a relaxed atom."]}, "run_times": ["r²SCAN relaxation between two leads, in our DFT code (328 atoms): 1,636 s on 32 vCPUs (Intel Xeon).", "r²SCAN transmission in our DFT code (688 atoms): 2,834 s on one H100.", "PBEsol transmission in our DFT code (688 atoms): 2,147 s on one H100.", "transmission in our DFT code, with no result as it ran out of memory, 4 runs: 45 to 203 s each on one H100.", "LAK transmission in our DFT code, in which at least one calculation stopped for want of memory: 354 s on 32 vCPUs (AMD EPYC).", "LAK transmission in our DFT code (688 atoms): 8,224 s on one H100.", "PBEsol+SOC transmission in our DFT code, in which at least one calculation stopped for want of memory, 3 runs: 3 to 12 s each on 32 vCPUs (AMD EPYC, Intel Xeon)."]}